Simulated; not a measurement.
{"formula": "Gd2Mo3O12", "space_group": "Pba2", "property": "orbital make-up of the electronic states", "method": {"name": "r²SCAN, with Löwdin's projections of the states", "program": "our DFT code", "known_error": "In our tests on 61 crystals, our DFT code and VASP agreed within 0.05 eV on a centre and 1 point on a share nine times in ten, but another choice of orbitals often changes a share by 10 to 60% of itself, and typically moves a centre by 0.1 eV, or by 0.3 for an early metal's d and 0.7 for a metal's p."}, "notes": ["Our DFT code projects the states on free atoms' orbitals, made orthogonal by Löwdin's method, and our own script averages over energy, so counts and shares are approximate.", "A shell's centre is the mean energy of the middle 80% of its filled states, over all its element's atoms, and its marks are the means around their 10% and 90% points. Its count includes its share of the bonds, so a formally empty shell has one too.", "What a shell has below the lowest energy that is counted, as in the 2s bands of N, O and F, is left out, so its count can be short.", "r²SCAN puts Gd's filled 4f states about 3 eV too high, and its empty ones too low.", "Energies are from the valence-band top, and states are counted down to −12 eV. A shell may have gaps between its marks, so its centre is a mean and needn't be a level. Weight in a distant band can pull a mark far out, and the centre too.", "The shares of the highest filled and the lowest empty state are means over any states that are degenerate with them. Those within 0.3 eV can differ, since a flatter band nearby can outweigh that state.", "The rest of the states lies in shells that aren't named, such as most elements' outer s, or in no orbital, as between the atoms. Most metals' empty p shells aren't projected on, so their neighbours' counts and shares take in part of that weight.", "The d shell of Gd is wide enough to take in part of the neighbours' states, so its weight in the filled states can be too high.", "These states are calculated without spin–orbit coupling, which would split Gd 4f.", "The remaining notes are on the crystal's structure and ground state.", "A real form can lie above another if it is made at high pressure or temperature. DFT can also misrank two forms, as r²SCAN puts rutile above anatase, and hcp Co above bcc.", "In a wide-gap oxide of Ti, V, Nb, Ta, Mo or W, the gap in r²SCAN is typically 0 to 15% below the measured edge of absorption, by our tests.", "r²SCAN can choose the wrong magnetic order, or give one to a crystal that really has none."], "caution": "The crystal's structure or ground state is in some doubt; see the notes after the results.", "structure": {"cell": {"a": 10.405, "b": 10.445, "c": 10.711}, "sites": [["Gd", "4c", 0.0075, 0.1886, 0], ["Gd", "4c", 0.1888, 0.5048, 0.4744], ["Mo", "4c", 0.0031, 0.7931, 0.38], ["Mo", "4c", 0.2056, 0.5122, 0.0936], ["Mo", "4c", 0.242, 0.7573, 0.7367], ["O", "4c", 0.0066, 0.3718, 0.4279], ["O", "4c", 0.0223, 0.1958, 0.2184], ["O", "4c", 0.1142, 0.3877, 0.0283], ["O", "4c", 0.1162, 0.1172, 0.4564], ["O", "4c", 0.1233, 0.829, 0.8305], ["O", "4c", 0.1288, 0.9942, 0.0483], ["O", "4c", 0.1451, 0.182, 0.8351], ["O", "4c", 0.1697, 0.6441, 0.6373], ["O", "4c", 0.1567, 0.6643, 0.0421], ["O", "4c", 0.1585, 0.8458, 0.4175], ["O", "4c", 0.1833, 0.3748, 0.6435], ["O", "4c", 0.1925, 0.5107, 0.2566]], "relaxed_in": "r²SCAN", "starting_structure": "a calculated one from the Open Quantum Materials Database"}, "values": {"filled_shells": {"Gd 5d": {"electrons_per_atom": 1.1, "centre_eV": -2.7, "lower_mark_eV": -4.1, "upper_mark_eV": -1.0}, "Gd 4f": {"electrons_per_atom": 7.0, "centre_eV": -2.02, "lower_mark_eV": -2.4, "upper_mark_eV": -1.4}, "Mo 4d": {"electrons_per_atom": 3.4, "centre_eV": -3.55, "lower_mark_eV": -4.2, "upper_mark_eV": -2.5}, "O 2p": {"electrons_per_atom": 4.7, "centre_eV": -1.84, "lower_mark_eV": -3.9, "upper_mark_eV": -0.3}}, "shares_within_0.3_eV_of_the_valence_band_top_percent": {"O 2p": 96, "Gd 4f": 1, "Gd 5d": 1, "the rest": 2}, "shares_within_0.3_eV_of_the_conduction_band_bottom_percent": {"Mo 4d": 51, "O 2p": 26, "Gd 5d": 14, "Gd 4f": 5, "the rest": 4}, "shares_of_the_highest_filled_state_percent": {"O 2p": 97, "Gd 4f": 1, "Gd 5d": 1, "the rest": 1}, "shares_of_the_lowest_empty_state_percent": {"Mo 4d": 52, "O 2p": 22, "Gd 5d": 19, "Gd 4f": 3, "the rest": 4}}, "ground_state": {"method": "r²SCAN", "program": "our DFT code", "energy_above_hull_meV_per_atom": 9, "magnetic_order": "antiferromagnetic", "kind_of_order_is_decided_in_this_method": false}, "notes_on_the_results": {"notes": ["The remaining notes are on the crystal's structure and ground state.", "The crystal lies 9 meV per atom above another structure of this formula, a measured one (COD 4002087) in space group C2/c.", "The magnetic order is undecided, since the lowest states are too close to rank with confidence."]}, "run_times": {"this_property": ["Our DFT code, r²SCAN single point with density of states (68 atoms, 3×3×3 k-mesh, 6×6×6 k-mesh for the density of states, spin-polarised): 34 min on 16 vCPUs (AMD EPYC)."]}}